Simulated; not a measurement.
{"formula": "LiSrTa2O6(OH)", "space_group": "Ama2", "property": "Seebeck coefficient against doping and temperature", "of": {"carriers": "holes"}, "method": {"name": "Boltzmann equation at a constant relaxation time, on r²SCAN's bands with spin–orbit coupling", "program": "The DFT code and BoltzTraP2 26.3.1", "known_error": "In our only tests with gaps over 1 eV in r²SCAN, on three oxides and TiCoSb, whose gaps reach 2.2 eV, it fell short of all 14 measured coefficients, typically by a third. Our checks add no k-points between the lines that a note describes, so a value can occasionally be off by several times what they show, above all where many bands cross near an edge, as in a supercell."}, "notes": ["Each mass is that of one parabolic band with as many holes and the same conductivity or Seebeck coefficient.", "The values without an axis are for grains of all orientations side by side.", "While one sign of carrier conducts, the coefficient depends on how the relaxation time changes with energy, and not on its length. The second set of values has scattering in proportion to the density of states, which in doped crystals missed measurements by more, nearly always falling short, and sometimes had the wrong sign.", "Doping only moves the Fermi level in the static crystal's bands, which is crude at 10²¹ per cm³. Phonon drag and polarons are left out, and whether the crystal can be so doped or so heated isn't calculated.", "The remaining notes are on the crystal's structure and ground state.", "The gap in r²SCAN is typically 20 to 30% too narrow, by our tests."], "caution": "Some of these results are doubtful; see the notes after them.", "structure": {"cell": {"a": 5.562, "b": 5.531, "c": 18.736}, "sites": [["Li", "4a", 0, 0, 0], ["Sr", "4b", 0.25, 0.2483, 0.2437], ["Ta", "4b", 0.25, 0.2489, 0.6316], ["Ta", "4b", 0.25, 0.2478, 0.8587], ["O", "4a", 0, 0, 0.1239], ["O", "4a", 0, 0, 0.346], ["O", "4a", 0, 0, 0.6433], ["O", "4a", 0, 0, 0.8323], ["O", "4b", 0.25, 0.2054, 0.9539], ["O", "4b", 0.25, 0.2311, 0.5242], ["O", "4b", 0.25, 0.2863, 0.7351], ["H", "4b", 0.25, 0.0777, 0.4992]], "relaxed_in": "r²SCAN", "starting_structure": "a calculated one from the Materials Cloud three-dimensional crystals database, as copied in the data set Massive Atomic Diversity"}, "values": {"net_doping_per_cm3": [1e+18, 1e+19, 1e+20, 1e+21], "seebeck_coefficient_microvolt_per_K": {"300 K": [664, 466, 274, 116], "600 K": [780, 581, 385, 202], "900 K": [835, 637, 439, 247]}, "seebeck_coefficient_with_scattering_by_density_of_states_microvolt_per_K": {"300 K": [593, 395, 202, 52], "600 K": [705, 506, 311, 138], "900 K": [779, 581, 384, 202]}, "seebeck_coefficient_by_axis_microvolt_per_K": {"a": {"300 K": [660, 462, 270, 111], "600 K": [775, 577, 380, 199], "900 K": [832, 634, 436, 244]}, "b": {"300 K": [661, 463, 271, 118], "600 K": [784, 586, 389, 209], "900 K": [841, 642, 445, 253]}, "c": {"300 K": [777, 578, 371, 140], "600 K": [788, 590, 390, 185], "900 K": [816, 617, 418, 218]}}, "conductivity_over_relaxation_time_1e18_per_ohm_m_s": {"300 K": [0.014, 0.14, 1.3, 11], "600 K": [0.01, 0.1, 1.0, 9.1], "900 K": [0.0085, 0.085, 0.85, 8.1]}, "conductivity_over_relaxation_time_by_axis_1e18_per_ohm_m_s": {"a": {"300 K": [0.022, 0.22, 2.2, 17], "600 K": [0.016, 0.16, 1.6, 14], "900 K": [0.013, 0.13, 1.3, 12]}, "b": {"300 K": [0.018, 0.18, 1.7, 14], "600 K": [0.013, 0.13, 1.3, 12], "900 K": [0.011, 0.11, 1.1, 11]}, "c": {"300 K": [0.0013, 0.014, 0.15, 2.2], "600 K": [0.0016, 0.016, 0.16, 1.5], "900 K": [0.0013, 0.013, 0.13, 1.2]}}, "fermi_level_below_the_valence_band_top_eV": {"300 K": [-0.14, -0.08, -0.01, 0.07], "600 K": [-0.34, -0.22, -0.1, 0.03], "900 K": [-0.57, -0.39, -0.21, -0.02]}, "conductivity_mass_in_electron_masses": {"300 K": [2.0, 2.0, 2.1, 2.5], "600 K": [2.8, 2.8, 2.8, 3.1], "900 K": [3.3, 3.3, 3.3, 3.5]}, "seebeck_mass_in_electron_masses": {"300 K": [3.8, 3.8, 3.8, 4.3], "600 K": [4.6, 4.6, 4.6, 4.9], "900 K": [4.7, 4.7, 4.7, 4.7]}, "highest_power_factor_over_relaxation_time_1e10_W_per_m_K2_s": {"300 K": 15, "600 K": 37, "900 K": 49}, "doping_at_that_power_factor_per_cm3": {"300 K": 7e+20, "600 K": 1e+21, "900 K": 1e+21}, "seebeck_coefficient_at_that_power_factor_microvolt_per_K": {"300 K": 137, "600 K": 202, "900 K": 247}, "gap_of_these_bands_eV": 2.91}, "ground_state": {"method": "r²SCAN", "program": "dft", "energy_above_hull_meV_per_atom": 19, "magnetic_order": "none"}, "notes_on_the_results": {"notes": ["The bands have a gap of 2.91 eV, against a gap of 2.93 eV without spin–orbit coupling.", "Within 0.3 eV of their top, the valence bands have maxima at the zone-boundary point k = (0, 0, 1) (one valley), at the zone-boundary point k = (0, 0, 1) (one valley, shared by 2 bands, 0.03 eV lower), at a point near k = (0, 0, 0.25) (2 valleys, in one spin–orbit branch, 0.17 eV lower) and at the zone-boundary point k = (0.5, 0.5, 0.5) (one valley, 0.19 eV lower). Here k is in the reciprocal axes of the conventional cell. Valleys with a barrier of under 15 meV between them count as one. Where the coupling parts the spins, a valley that is named for a point may lie beside it. Where two bands cross, the interpolation can make the crossing look like a valley.", "The sums count the calculated bands' states within 1.2 eV of the band edges, with BoltzTraP2's limit on the Fermi function's argument (fd._FD_XMAX) set to 60. For the second set, our script finds the mean squared velocity at each energy in bins of 0.005 meV, on up to eight randomly shifted k-meshes.", "BoltzTraP2 interpolated the bands from 260 k-points that symmetry leaves distinct, and misses further points near the edges by about 1 meV. The crystal's lattice planes lie up to 9.4 Å apart, so each k-point near a band edge was put on a line of 12 across the zone, at right angles to those planes. As a check, the sums were repeated with lines of half as many, and with a Fourier series that is smoother from one line to the next, each time with other random shifts. That changes the given tables of Seebeck coefficients and conductivities by 1% or less, with a coefficient's size taken as at least 86 μV/K and at most 500.", "The highest power factor is sought among the dopings of 10¹⁷ to 10²¹ per cm³ that give the coefficient the carriers' own sign, and leave the Fermi level within 0.5 eV of the gap. At 600 and 900 K it is still rising at one of those limits."]}, "run_times": {"this_property": ["r²SCAN+SOC single point with band energies, 3 runs (24 atoms, 36 k-points): from 35 s (bands at 40 k-points) to 72 s (bands at 60 k-points) on 16 vCPUs (AMD EPYC), summing to 2.7 min.", "r²SCAN+SOC single point with band energies (24 atoms, 36 k-points, bands at 123 k-points): 3.1 min on 16 vCPUs (Intel Xeon).", "BoltzTraP2, band interpolation and Boltzmann transport, 3 runs (24 atoms, 34 bands): from 52 s to 58 s (both of those: 260 irreducible k-points) on 4 vCPUs (AMD EPYC), summing to 2.7 min.", "BoltzTraP2, band interpolation and search for valleys (24 atoms, 34 bands, 143 irreducible k-points): 3 s on 4 vCPUs (Intel Xeon).", "Together these used 1.7 vCPU-hours."]}}